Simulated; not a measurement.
{"formula": "C22H32N2O11", "space_group": "P1", "property": "band gap under pressure", "method": {"name": "r²SCAN+rVV10, from cells of slightly less and more volume with the shape and atoms relaxed, at 0 K", "program": "dft", "known_error": "In our tests of r²SCAN on nine mostly stiff crystals without moments, the gap's dE/d ln V was on average 1.0 eV from the measured one and its dE/dP 7 meV per GPa, though a soft crystal's error per GPa can be many times that."}, "notes": ["The remaining notes are on the crystal's structure and ground state.", "In a crystal of molecules, the gap in r²SCAN+rVV10 was typically 35 to 45% narrower than by G₀W₀ in our tests."], "caution": "Some of these results are doubtful; see the notes after them.", "values": {"gap_slope_with_pressure_meV_per_GPa": null, "gap_slope_with_log_volume_eV": null, "least_direct_gap_slope_with_log_volume_eV": null, "hydrostatic_bulk_modulus_GPa": null}, "structure": {"cell": {"a": 6, "b": 7.956, "c": 12.275, "alpha": 82.41, "beta": 84.38, "gamma": 89.57}, "sites": [["C", "1a", 0, 0, 0], ["C", "1a", 0.0037, 0.5692, 0.4971], ["C", "1a", 0.0084, 0.1454, 0.8141], ["C", "1a", 0.0089, 0.6631, 0.6849], ["C", "1a", 0.1095, 0.9548, 0.1061], ["C", "1a", 0.1093, 0.1054, 0.9116], ["C", "1a", 0.1114, 0.5761, 0.6024], ["C", "1a", 0.1133, 0.6746, 0.7799], ["C", "1a", 0.1466, 0.7647, 0.1236], ["C", "1a", 0.3195, 0.5001, 0.6157], ["C", "1a", 0.3194, 0.5977, 0.7932], ["C", "1a", 0.3521, 0.0185, 0.5732], ["C", "1a", 0.4229, 0.5103, 0.7112], ["C", "1a", 0.4386, 0.0552, 0.4517], ["C", "1a", 0.4739, 0.3288, 0.1397], ["C", "1a", 0.6601, 0.9645, 0.4279], ["C", "1a", 0.6942, 0.4278, 0.1168], ["C", "1a", 0.6885, 0.9732, 0.8927], ["C", "1a", 0.7855, 0.4353, -0.0037], ["C", "1a", 0.7883, 0.935, 0.9905], ["C", "1a", 0.7989, 0.0785, 0.8045], ["C", "1a", 0.9773, 0.3869, 0.4742], ["H", "1a", 0.0351, 0.7453, 0.8429], ["H", "1a", 0.0725, 0.6555, 0.3397], ["H", "1a", 0.0913, 0.2313, 0.7466], ["H", "1a", 0.1135, 0.0426, 0.4055], ["H", "1a", 0.185, 0.0707, 0.5879], ["H", "1a", 0.2709, 0.1599, 0.9201], ["H", "1a", 0.2718, 0.0191, 0.0986], ["H", "1a", 0.2611, 0.8718, 0.3888], ["H", "1a", 0.3099, 0.573, 0.072], ["H", "1a", 0.3151, 0.0532, 0.3005], ["H", "1a", 0.3435, 0.8823, 0.6006], ["H", "1a", 0.4029, 0.4346, 0.5511], ["H", "1a", 0.3988, 0.6071, 0.8677], ["H", "1a", 0.4143, 0.4988, 0.36], ["H", "1a", 0.4659, 0.1913, 0.4278], ["H", "1a", 0.463, 0.0759, 0.6231], ["H", "1a", 0.5841, 0.4503, 0.7209], ["H", "1a", 0.5251, 0.9206, 0.8858], ["H", "1a", 0.604, 0.6274, 0.3539], ["H", "1a", 0.6675, 0.555, 0.1391], ["H", "1a", 0.6836, 0.5207, 0.9451], ["H", "1a", 0.7003, 0.855, 0.0597], ["H", "1a", 0.7217, 0.1101, 0.7284], ["H", "1a", 0.7839, 0.3107, 0.9688], ["H", "1a", 0.8046, 0.3727, 0.2693], ["H", "1a", 0.8199, 0.1772, 0.5195], ["H", "1a", 0.8523, 0.2138, 0.1927], ["H", "1a", 0.8364, 0.6255, 0.5043], ["H", "1a", 0.8499, 0.7256, 0.6732], ["H", "1a", 0.8872, 0.9107, 0.2379], ["H", "1a", 0.9571, 0.4833, 0.9835], ["H", "1a", 1.0159, 0.3849, 0.1688], ["O", "1a", 0.0319, 0.6736, 0.1965], ["O", "1a", 0.0839, 0.334, 0.3958], ["O", "1a", 0.142, 0.6584, 0.4082], ["O", "1a", 0.2997, 0.7101, 0.0547], ["O", "1a", 0.3051, 0.4005, 0.0978], ["O", "1a", 0.4744, 0.1851, 0.1924], ["O", "1a", 0.5762, 0.5085, 0.3482], ["O", "1a", 0.6685, 0.8514, 0.3662], ["O", "1a", 0.8222, 0.0121, 0.4757], ["O", "1a", 0.8336, 0.296, 0.5452], ["O", "1a", 0.9814, 0.0043, 0.1996], ["N", "1a", 0.2721, 0.0021, 0.3816], ["N", "1a", 0.8532, 0.3441, 0.1915]], "relaxed_in": "r²SCAN+rVV10", "starting_structure": "a measured one from the Crystallography Open Database"}, "ground_state": {"method": "r²SCAN+rVV10", "program": "dft", "energy_above_hull_meV_per_atom": 135, "band_gap_eV": 4.65, "magnetic_order": "none"}, "notes_on_the_results": {"notes": ["Under pressure the cell's shape doesn't follow smoothly, so the numbers that follow may be far off, and don't count as results. With 2% less and more volume (steps of 0.02 in ln V), and the shape and atoms relaxed, the pressure changes by +0.26 and −0.27 GPa, which is a bulk modulus of 13.2 GPa. Each 1% of volume changes a by 0.03%, b by 0.66% and c by 0.29%, and the angles too. The r²SCAN+rVV10 gap changes by +4 meV when squeezed and by +1 meV when stretched, so dE/d ln V is −0.07 eV and dE/dP is 5.2 meV per GPa. The least direct gap changes by +4 meV when squeezed and by +2 meV when stretched, so its dE/d ln V is −0.06 eV and its dE/dP is 4.2 meV per GPa.", "The remaining notes are on the crystal's structure and ground state.", "Its volume ends 6% smaller than in the measured structure from which it began. The calculation leaves out thermal and zero-point expansion."]}, "run_times": {"this_property": ["r²SCAN+rVV10 relaxation in a fixed cell, 11 runs (67 atoms, 80 k-points): from 61 s (1 step) to 10 min (12 steps) on 16 vCPUs (Intel Xeon), summing to 56 min.", "r²SCAN+rVV10 single point with band energies, 3 runs (67 atoms, bands at 44 k-points): from 51 s (18 k-points) to 56 s (20 k-points) on 16 vCPUs (Intel Xeon), summing to 2.7 min.", "Together these used 16 vCPU-hours."]}}